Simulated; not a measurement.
{"series": "Cl on As's site in different crystals, at a charge of +2, as a scatterer of heat", "what_changes": "the host, in order of its own conductivity", "about": "These values are gathered from the members' own records, and the series may have further members that aren't given here. A pair of members is compared in the methods that have both. The methods disagree on it if two put it in opposite orders, each by more than any stated margin, and it's otherwise too close to tell if one is within that margin. Signs are counted likewise. A percentage is null where the mean size is within the margin. Agreement between methods doesn't show that they're right.", "quantities": [{"quantity": "the thermal resistivity that 1e20 defects per cm³ add at 300 K, in m K/kW", "methods_and_checks": ["Each value is from VASP's force constants in that method, our T-matrix for one defect, and phono3py's Boltzmann equation, with our own sum over the three lowest branches. HSE06 and PBEsol take part of their force constants from r²SCAN, so the three aren't independent. Scattering by free carriers is left out, and for dopants that give them the measured added resistivity is typically four times r²SCAN's. For other impurities r²SCAN's is typically off by a factor of 1.6, either way. Both missed our pass mark of 1.5. Defects nearly always lower the conductivity, so the tally of signs says little here."], "members": [{"member": "InAs", "r²SCAN": 43.9, "HSE06": 51.5, "PBEsol": 42.4}, {"member": "GaAs", "note": "It's rough in r²SCAN and HSE06, for a reason that its own record gives.", "r²SCAN": 26.4, "HSE06": 27.6, "PBEsol": 25.0}, {"member": "AlAs", "note": "It's rough in r²SCAN, for a reason that its own record gives.", "r²SCAN": 31.5}, {"member": "BAs", "note": "It's rough in r²SCAN, for a reason that its own record gives.", "r²SCAN": 11.4}], "agreement": {"all methods": {"on_each_member's_sign": {"agree": 2, "disagree": 0}, "on_each_pair's_order": {"agree": 1, "disagree": 0}}, "HSE06 against r²SCAN": {"on_each_member's_sign": {"agree": 2, "disagree": 0}, "on_each_pair's_order": {"agree": 1, "disagree": 0}, "mean_difference": 4.4, "mean_absolute_difference_as_percent_of_the_mean_size": 12.5, "mean_absolute_difference_in_changes_between_members_as_percent_of_their_mean_size": 36.6}, "PBEsol against r²SCAN": {"on_each_member's_sign": {"agree": 2, "disagree": 0}, "on_each_pair's_order": {"agree": 1, "disagree": 0}, "mean_difference": -1.45, "mean_absolute_difference_as_percent_of_the_mean_size": 4.1, "mean_absolute_difference_in_changes_between_members_as_percent_of_their_mean_size": 0.6}}}, {"quantity": "the fall in the conductivity, as a mean over directions, at 300 K with 1e20 defects per cm³, in per cent", "methods_and_checks": ["Each value is from VASP's force constants in that method, our T-matrix for one defect, and phono3py's Boltzmann equation, with our own sum over the three lowest branches. HSE06 and PBEsol take part of their force constants from r²SCAN, so the three aren't independent. Scattering by free carriers is left out, and for dopants that give them the measured added resistivity is typically four times r²SCAN's. For other impurities r²SCAN's is typically off by a factor of 1.6, either way. Both missed our pass mark of 1.5. Defects nearly always lower the conductivity, so the tally of signs says little here."], "members": [{"member": "InAs", "r²SCAN": 52.6, "HSE06": 59.4, "PBEsol": 47.8}, {"member": "GaAs", "note": "It's rough in r²SCAN and HSE06, for a reason that its own record gives.", "r²SCAN": 53.3, "HSE06": 56.4, "PBEsol": 48.0}, {"member": "AlAs", "note": "It's rough in r²SCAN, for a reason that its own record gives.", "r²SCAN": 75.9}, {"member": "BAs", "note": "It's rough in r²SCAN, for a reason that its own record gives.", "r²SCAN": 94.3}], "agreement": {"margin": 1.0, "all methods": {"on_each_member's_sign": {"agree": 2, "disagree": 0}, "on_each_pair's_order": {"agree": 0, "disagree": 0, "too_close_to_tell": 1}}, "HSE06 against r²SCAN": {"on_each_member's_sign": {"agree": 2, "disagree": 0}, "on_each_pair's_order": {"agree": 0, "disagree": 0, "too_close_to_tell": 1}, "mean_difference": 4.95, "mean_absolute_difference_as_percent_of_the_mean_size": 9.3, "mean_absolute_difference_in_changes_between_members_as_percent_of_their_mean_size": null}, "PBEsol against r²SCAN": {"on_each_member's_sign": {"agree": 2, "disagree": 0}, "on_each_pair's_order": {"agree": 0, "disagree": 0, "too_close_to_tell": 1}, "mean_difference": -5.05, "mean_absolute_difference_as_percent_of_the_mean_size": 9.5, "mean_absolute_difference_in_changes_between_members_as_percent_of_their_mean_size": null}}}, {"quantity": "the guest's mean stiffness against being moved alone, as a change in per cent from that of the atom that it replaces", "methods_and_checks": ["Each value is from VASP's force constants in that method, our T-matrix for one defect, and phono3py's Boltzmann equation, with our own sum over the three lowest branches. HSE06 and PBEsol take part of their force constants from r²SCAN, so the three aren't independent. Scattering by free carriers is left out, and for dopants that give them the measured added resistivity is typically four times r²SCAN's. For other impurities r²SCAN's is typically off by a factor of 1.6, either way. Both missed our pass mark of 1.5."], "members": [{"member": "InAs", "r²SCAN": -85.0, "HSE06": -87.0, "PBEsol": -85.0}, {"member": "GaAs", "note": "It's rough in r²SCAN and HSE06, for a reason that its own record gives.", "r²SCAN": -85.0, "HSE06": -86.0, "PBEsol": -85.0}, {"member": "AlAs", "note": "It's rough in r²SCAN, for a reason that its own record gives.", "r²SCAN": -85.0}, {"member": "BAs", "note": "It's rough in r²SCAN, for a reason that its own record gives.", "r²SCAN": -81.0}], "agreement": {"margin": 2.0, "all methods": {"on_each_member's_sign": {"agree": 2, "disagree": 0}, "on_each_pair's_order": {"agree": 0, "disagree": 0, "too_close_to_tell": 1}}, "HSE06 against r²SCAN": {"on_each_member's_sign": {"agree": 2, "disagree": 0}, "on_each_pair's_order": {"agree": 0, "disagree": 0, "too_close_to_tell": 1}, "mean_difference": -1.5, "mean_absolute_difference_as_percent_of_the_mean_size": 1.8, "mean_absolute_difference_in_changes_between_members_as_percent_of_their_mean_size": null}, "PBEsol against r²SCAN": {"on_each_member's_sign": {"agree": 2, "disagree": 0}, "on_each_pair's_order": {"agree": 0, "disagree": 0, "too_close_to_tell": 1}, "mean_difference": 0.0, "mean_absolute_difference_as_percent_of_the_mean_size": 0.0, "mean_absolute_difference_in_changes_between_members_as_percent_of_their_mean_size": null}}}]}